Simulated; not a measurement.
{"formula": "Ru2MnGa", "space_group": "Fm-3m", "property": "relaxed structure and ground state", "method": {"name": "RPBE", "program": "dft", "in_general": "The crystal is relaxed with density functional theory in a plane-wave PAW code, using RPBE, a GGA functional, with spin. DFT starts from a learned potential's guess (PET-MAD or PET-OMat) where that lies near the starting structure, and from the starting structure too where the guess goes far. A few collinear magnetic orders are tried wherever a moment survives, and the relaxation keeps the starting symmetry unless such an order lowers it. All this is at 0 K, for perfectly ordered crystals, without zero-point energy, spin–orbit coupling, a Hubbard U or long-range dispersion forces."}, "structure": {"cell": {"a": 6.029}, "sites": [["Ru", "8c", 0.25, 0.25, 0.25], ["Mn", "4a", 0, 0, 0], ["Ga", "4b", 0.5, 0.5, 0.5]], "relaxed_in": "RPBE", "starting_structure": "a calculated one from the Materials Cloud three-dimensional crystals database, as copied in the data set Massive Atomic Diversity", "before_relaxation": {"space_group": "Fm-3m", "cell": {"a": 5.913}, "sites": [["Ru", "8c", 0.25, 0.25, 0.25], ["Mn", "4a", 0, 0, 0], ["Ga", "4b", 0.5, 0.5, 0.5]]}}, "values": {"volume_Å3_per_atom": 13.7, "density_g_per_cm3": 9.9, "formation_energy_eV_per_atom": -0.259, "band_gap_eV": 0.0, "magnetic_order": "antiferromagnetic", "net_spin_moment_μB_per_formula_unit": 0.0, "largest_atomic_spin_moment_μB": 2.68}, "notes_on_the_results": {"notes": ["Relaxed Ru₂MnGa: space group Fm-3m, 4 atoms in the primitive cell, 13.70 Å³ per atom, 9.90 g/cm³", "Neighbours: Ru has 4 Ga at 2.61 Å, 4 Mn at 2.61 Å and 6 Ru at 3.01 Å. Mn has 8 Ru at 2.61 Å and 6 Ga at 3.01 Å. Ga has 8 Ru at 2.61 Å and 6 Mn at 3.01 Å.", "Formation energy: −0.259 eV per atom, from hcp Ru (space group P6_3/mmc), α-Mn (space group I-43m, taken as ferrimagnetic, unlike the real metal) and α-Ga (space group Cmce).", "Magnetism: antiferromagnetic, with no net moment. Spins are opposed in half of the Mn–Mn pairs at 4.26 Å and in all at 6.03 Å. The spins form alternating (111) layers, 3.5 Å apart. The moments within atomic spheres, whose radii are about 0.4 of each atom's shortest bond and so grow with it, are Ru ±0.04, Mn ±2.68 μB.", "This is the lowest state found from eight collinear starts. On the structure relaxed from parallel spins, rougher runs with fewer k-points give the states these energies in meV per Mn, by the share of Mn–Mn pairs that are opposed: this order (half at 4.26 Å and all at 6.03 Å), −35; 2/3 at 4.26 Å and 1/3 at 6.03 Å, −20; 2/3 at 4.26 Å and none at 6.03 Å, −17.7; parallel, 0. With each relaxed and with the full k-points, this state lies 36 meV per Mn below parallel spins. The list leaves out the state without moments, which lies at +1038.", "Band gap (RPBE): none, so it is a metal. The density of states at the Fermi level, averaged over about 0.1 eV, is 0.41 per eV per atom."]}, "run_times": {"this_calculation": ["RPBE single point, 10 runs: from 5 s (4 atoms, 8×8×8 k-mesh, spin-polarised, light settings) to 35 s (8 atoms, 864 k-points, spin-polarised) on 4 vCPUs, summing to 1.8 min.", "RPBE relaxation, 2 runs (4 atoms, spin-polarised): 11 s (16×16×16 k-mesh, 2 steps) and 14 s (9×9×9 k-mesh, 5 steps) on 4 vCPUs.", "RPBE relaxation (8 atoms, 864 k-points, spin-polarised, 4 steps): 12 s on 16 vCPUs (AMD EPYC).", "RPBE single point (4 atoms, 8×8×8 k-mesh, spin-polarised, light settings): 3 s on 4 vCPUs (AMD EPYC).", "RPBE single point with band energies (8 atoms, 864 k-points, bands at 213 k-points, spin-polarised): 12 s on 16 vCPUs (Intel Xeon).", "Together these used 15 vCPU-minutes."]}}